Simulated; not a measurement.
{"formula": "CdSe", "space_group": "P6_3mc", "property": "self-trapping of a carrier as a small polaron", "of": {"carrier": "electron"}, "method": {"name": "r²SCAN+rVV10 supercell at one k-point, searched from several distortions in PBEsol, with the carrier's self-interaction avoided by taking its energy from an orbital of the distorted, neutral cell and its forces from a run with a twentieth of it", "program": "VASP 6.6.1, with our DFT code for the permittivities", "known_error": "In 34 cases in oxides and halides, of which only three were free holes, it agreed with measurement on whether a carrier traps itself."}, "notes": ["A starting distortion around a single atom was calculated for Cd, and for no other element."], "caution": "The crystal's structure or ground state is in some doubt; see the notes after the results.", "structure": {"cell": {"a": 4.317, "c": 7.042}, "sites": [["Cd", "2b", "1/3", "2/3", 0], ["Se", "2b", "1/3", "2/3", 0.3757]], "relaxed_in": "r²SCAN+rVV10", "starting_structure": "a measured one from the Crystallography Open Database"}, "values": {"trapping_energy_eV": 0.0}, "ground_state": {"method": "r²SCAN+rVV10", "program": "our DFT code", "energy_above_hull_meV_per_atom": 0, "magnetic_order": "none"}, "notes_on_the_results": {"notes": ["The supercell has 48 atoms, and its images lie 11.1 Å apart. In that cell, at one mean-value k-point, away from Γ, VASP relaxed two starting distortions with PBEsol, in which none bound the electron, and then the likeliest of them with r²SCAN+rVV10. In r²SCAN+rVV10, at that k-point, the undistorted cell's lowest empty orbital is 60% on Se and 40% on Cd, counting only what lies within spheres about the atoms, which would miss much of it if it is s-like.", "No self-trapped electron was found. From the likeliest starting structure it spread too far to count as localised in both functionals, even when the forces that it exerts on the atoms were artificially increased. So the trapping energy is given as 0. A large polaron, wider than the cell, isn't ruled out.", "The remaining notes are on the crystal's structure and ground state.", "At its size, the gap in r²SCAN+rVV10 is typically 20 to 40% too narrow, by our tests, and can be under half the real one."]}, "run_times": {"this_property": ["Our DFT code, r²SCAN single point, 2 runs (4 atoms): 6 s (108 k-points) and 7 s (486 k-points) on 4 vCPUs (AMD EPYC).", "Our DFT code, r²SCAN single point with band energies, 2 runs (4 atoms, 108 k-points): 5 s (bands at 3 k-points) and 8 s (bands at 64 k-points) on 4 vCPUs (AMD EPYC).", "Our DFT code, r²SCAN DFPT Γ-point phonons, permittivity and Born charges with their ground state (4 atoms, 245 k-points, 700-point k-mesh for the density and further k-points of its own for the field's response): 83 s on 4 vCPUs (AMD EPYC)."]}}